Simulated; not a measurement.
{"formula": "Li8ThSe6", "space_group": "R-3", "property": "Bader charges", "method": {"name": "r²SCAN, with Bader's analysis of the density", "program": "our DFT code", "known_error": "In our tests on over 100 crystals, our DFT code's and VASP's mean charges of an element differed by 0.01 e in the median, and by about 0.3 e at most, in perchlorates, where our DFT code's match a calculation with all the electrons."}, "notes": ["A Bader charge is not an oxidation state: in a salt it's usually smaller, and in an alloy it also counts how the atoms share the space.", "Our own script averages the atoms' charges, and gives any maximum of the density on a bond between two like atoms of a non-metal or metalloid to those atoms.", "The values leave out spin–orbit coupling.", "The remaining notes are on the crystal's structure and ground state.", "The gap in r²SCAN is typically 20 to 30% too narrow, by our tests.", "With spin–orbit coupling a gap in r²SCAN is usually too narrow, so it needn't be nearer the real one than the gap without."], "values": {"mean_charges_e": {"Li": 0.89, "Th": 2.25, "Se": -1.56}, "mean_basin_volumes_Å3": {"Li": 3.9, "Th": 21.6, "Se": 42.5}}, "structure": {"cell": {"a": 7.217, "c": 20.467}, "sites": [["Li", "6c", 0, 0, 0.3366], ["Li", "18f", 0.0059, 0.3469, 0.876], ["Th", "3a", 0, 0, 0], ["Se", "18f", 0.0034, 0.3406, 0.7486]], "relaxed_in": "r²SCAN", "starting_structure": "a calculated one from the Alexandria database"}, "ground_state": {"method": "r²SCAN", "program": "our DFT code", "energy_above_hull_meV_per_atom": 3, "magnetic_order": "none"}, "run_times": {"this_property": ["Our DFT code, r²SCAN single point with Bader charges (15 atoms, 5×5×5 k-mesh): 25 s on 4 vCPUs (Intel Xeon)."]}}